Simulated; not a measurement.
{"formula": "Ca2RhIr3As4", "space_group": "P-4m2", "property": "Mössbauer parameters", "of": {"nucleus": "193Ir"}, "method": {"name": "r²SCAN", "program": "dft", "known_error": "These runs use's own PAW data, which differ from the ground state's."}, "notes": ["Spin–orbit coupling is left out, which can move the gradients at and beside Ir. In our tests it moved some heavy elements' by next to nothing, and Bi's in Bi₂Se₃ by over half.", "The line was fitted to shifts from −2.26 to +0.26 mm/s, so one outside that range may be further off."], "values": {"sites": {"Ir1": {"isomer_shift_mm_per_s": -1.03, "quadrupole_splitting_mm_per_s": -0.6, "Vzz_1e21_V_per_m2": -3.9, "asymmetry": 0, "Vzz_axis": "along c"}, "Ir2": {"isomer_shift_mm_per_s": 0.37, "quadrupole_splitting_mm_per_s": -1.1, "Vzz_1e21_V_per_m2": -7.1, "asymmetry": 0.02, "Vzz_axis": "along c (towards a neighbouring As)"}}, "mean_isomer_shift_mm_per_s": -0.1}, "structure": {"cell": {"a": 4.267, "c": 9.901}, "sites": [["Ca", "2g", 0, 0.5, 0.2569], ["Rh", "1a", 0, 0, 0], ["Ir", "1b", 0.5, 0.5, 0], ["Ir", "2g", 0, 0.5, 0.6194], ["As", "1c", 0.5, 0.5, 0.5], ["As", "1d", 0, 0, 0.5], ["As", "2g", 0, 0.5, 0.864]], "relaxed_in": "r²SCAN", "starting_structure": "a calculated one from the Alexandria database"}, "ground_state": {"method": "r²SCAN", "program": "dft", "energy_above_hull_meV_per_atom": 56, "magnetic_order": "none"}, "notes_on_the_results": {"notes": ["The parameters are for atoms at rest. Velocities are for the γ ray of 73 keV. The splitting has the sign of eQVzz, for the ground level's tabulated quadrupole moment Q of +751 mb (Stone, IAEA, INDC(NDS)-0833, 2021). A site's number counts its element's sites in the structure's order.", "By Löwdin's projections in the DFT code, Ir1's d orbitals hold 8.13 electrons, and dxy + dx²−y² − (dxz + dyz)/2 − dz² is −0.18, with z along the axis of Vzz; Ir2's d orbitals hold 8.13 electrons, and dxy + dx²−y² − (dxz + dyz)/2 − dz² is −0.16, with z along the axis of Vzz. These counts move charge from anions to cations, so they compare only between sites with like neighbours, and to about 0.03 electron. A positive imbalance makes Vzz more positive, but uneven p orbitals, which aren't counted, often outweigh it.", "The isomer shift is against Ir metal, from the density at the nucleus by a straight line that is fitted to the measured shifts of 7 sites. So few sites make the known error itself unsure, and five of them are complex ions, which we calculated in salts of our own choice."]}, "run_times": {"this_property": ["r²SCAN single point with electric field gradients (10 atoms, 2,250 k-points): 1.8 min on 4 vCPUs (Intel Xeon).", "r²SCAN single point with electric field gradients on a coarser k-mesh as a check (10 atoms, 1,024 k-points): 2.1 min on 4 vCPUs (Intel Xeon).", "r²SCAN single point (10 atoms, 486 k-points): 47 s on 4 vCPUs (AMD EPYC).", "Together these used 19 vCPU-minutes."]}}